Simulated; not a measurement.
{"formula": "Ba12Pt5In", "space_group": "C2/m", "property": "plasma frequency and Fermi velocity", "method": {"name": "r²SCAN+rVV10", "program": "The DFT code and BoltzTraP2 26.3.1", "known_error": "In our tests on 28 metals, its plasma frequencies missed the measured ones by 13% in the median and were mostly too high, most of all in the magnets Fe and FeSn, at 1.7 and 2.6 times the measured."}, "notes": ["BoltzTraP2 interpolated the bands from 1544 irreducible k-points. The sums over the Fermi surface are at 300 K, without spin–orbit coupling. The plasma frequency is Drude's, unscreened. All electrons are taken to have one mean free path λ, which isn't calculated. Correlations that make electrons heavier are left out."], "values": {"plasma_frequency_eV": 1.69, "rms_fermi_velocity_1e5_m_per_s": 2.95, "resistivity_times_mean_free_path_1e-16_ohm_m2": 54.1, "lowest_plasma_frequency_eV": 1.51, "highest_plasma_frequency_eV": 1.97, "resistivity_times_mean_free_path_along_best_axis_1e-16_ohm_m2": 40.7, "resistivity_times_mean_free_path_along_worst_axis_1e-16_ohm_m2": 65.9}, "structure": {"cell": {"a": 8.018, "b": 13.862, "c": 15.344, "beta": 100.25}, "sites": [["Ba", "4i", 0.1754, 0, 0.6169], ["Ba", "4i", 0.3725, 0, 0.1127], ["Ba", "8j", 0.1309, 0.1662, 0.8935], ["Ba", "8j", 0.2228, 0.3179, 0.6173], ["Pt", "2a", 0, 0, 0], ["Pt", "4g", 0, 0.3353, 0], ["Pt", "4h", 0, 0.167, 0.5], ["In", "2d", 0, 0.5, 0.5]], "relaxed_in": "r²SCAN+rVV10", "starting_structure": "a calculated one from the Alexandria database"}, "ground_state": {"method": "r²SCAN+rVV10", "program": "dft", "energy_above_hull_meV_per_atom": 53, "magnetic_order": "none"}, "notes_on_the_results": {"notes": ["The plasma frequency is 1.97 eV at 3° from c, 1.54 along b and 1.51 at 3° from the normal to the bc plane, with a root mean square of 1.69. On their own k-mesh, these sums have 0.58 states per eV and atom at the Fermi level.", "The resistivity times λ is 40.7 × 10⁻¹⁶ Ω m² at 3° from c, 63.5 along b and 65.9 at 3° from the normal to the bc plane, with a harmonic mean of 54.1."]}, "run_times": {"this_property": ["r²SCAN+rVV10 single point with band energies, 10 runs (18 atoms, 60 k-points): from 49 s (bands at 34 k-points) to 4.2 min (bands at 320 k-points) on 16 vCPUs, summing to 26 min.", "BoltzTraP2, band interpolation and Boltzmann transport, 5 runs (18 atoms): from 2 s (12 bands, 34 irreducible k-points) to 12 s (12 bands, 1,544 irreducible k-points) on 4 vCPUs (AMD EPYC), summing to 21 s.", "Together these used 7.0 vCPU-hours."]}}